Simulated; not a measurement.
{"formula": "La3RhSb", "space_group": "Pnma", "property": "Mössbauer parameters", "of": {"nucleus": "121Sb"}, "method": {"name": "r²SCAN+rVV10", "program": "dft", "known_error": "In our tests its isomer shifts missed 16 measured ones by 0.5 mm/s on average, and its quadrupole couplings missed 83 measured ones of various elements, three of them Sb's, by 10% in the median."}, "notes": ["The parameters are for atoms at rest. Velocities are for the γ ray of 37.13 keV. The coupling is eQVzz, for the ground level's tabulated quadrupole moment Q of −543 mb (Stone, IAEA, INDC(NDS)-0833, 2021).", "The isomer shift is against InSb, from the density at the nucleus by a straight line that is fitted to the measured shifts of 16 sites. In our tests that line put InSb itself at +0.47 mm/s, and not at zero. How well it ranks similar crystals hasn't been tested.", "Spin–orbit coupling is left out, which can move the gradients at and beside Sb. In our tests it moved some heavy elements' by next to nothing, and Bi's in Bi₂Se₃ by over half."], "structure": {"cell": {"a": 8.387, "b": 4.73, "c": 15.165}, "sites": [["La", "4c", 0.0345, 0.25, 0.1002], ["La", "4c", 0.1388, 0.25, 0.5088], ["La", "4c", 0.3069, 0.25, 0.7834], ["Rh", "4c", 0.1765, 0.25, 0.9363], ["Sb", "4c", 0.4161, 0.25, 0.1788]], "relaxed_in": "r²SCAN+rVV10", "starting_structure": "a calculated one from the Alexandria database"}, "values": {"sites": {"Sb": {"isomer_shift_mm_per_s": 1.36, "quadrupole_coupling_mm_per_s": 1.09, "Vzz_1e21_V_per_m2": -2.49, "asymmetry": 0.43, "Vzz_axis": "along a"}}}, "ground_state": {"method": "r²SCAN+rVV10", "program": "dft", "energy_above_hull_meV_per_atom": 0, "magnetic_order": "none"}, "notes_on_the_results": {"notes": ["By Löwdin's projections, Sb's valence shell holds 1.53 s and 3.86 p electrons, of which the p orbital along the axis of Vzz holds 1.30 electrons, and the two across it 1.28 each on average. These counts move charge from anions to cations, so they compare only between sites with like neighbours, and to about 0.03 electron. In our tests an imbalance of under 0.2 electron followed the gradient poorly. In a few test crystals an s electron was worth about −19 mm/s of shift, and a p electron +1."]}, "run_times": {"this_property": ["r²SCAN+rVV10 single point with electric field gradients, 2 runs (20 atoms): 16 s (162 k-points) and 26 s (324 k-points) on 16 vCPUs (AMD EPYC).", "r²SCAN+rVV10 single point (20 atoms, 162 k-points): 84 s on 16 vCPUs (Intel Xeon).", "Together these used 34 vCPU-minutes."]}}